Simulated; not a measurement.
{"formula": "Ca6Si2O", "space_group": "P2_1/c", "property": "spin–orbit splittings at the band edges", "method": {"name": "r²SCAN with spin–orbit coupling", "program": "dft", "known_error": "In our tests on 11 semiconductors with no atom heavier than tellurium, r²SCAN's split-off energies were typically 5% under the measured ones (in Carrier and Wei, arXiv:cond-mat/0403409), while its gaps are usually too narrow, and its spin splittings have had only one test against measurement (Sakano et al., arXiv:1205.3005)."}, "notes": ["The bands, and so the gap, were made self-consistent with spin–orbit coupling, with no atom moved.", "The crystal has an inversion, which with time reversal keeps every level twofold, so no band's spins are split.", "Coordinates of k are in the reciprocal axes of the conventional cell."], "caution": "The crystal's structure or ground state is in some doubt; see the notes after the results.", "values": {"r²SCAN_gap_without_the_coupling_eV": 0.48, "r²SCAN_gap_with_the_coupling_eV": 0.48, "valence_top_at": "zone-boundary point k = (0.5, 0, 0)", "conduction_bottom_at": "Γ", "valence_spin_splitting_meV": 0, "valence_spin_splitting_coefficient_α_eV_Å": 0, "conduction_spin_splitting_meV": 0, "conduction_spin_splitting_coefficient_α_eV_Å": 0}, "structure": {"cell": {"a": 6.769, "b": 6.882, "c": 11.75, "beta": 125.12}, "sites": [["Ca", "4e", 0.1768, 0.0134, 0.2445], ["Ca", "4e", 0.238, 0.7159, 0.0353], ["Ca", "4e", 0.3201, 0.2035, 0.0363], ["Si", "4e", 0.2598, 0.0408, 0.7503], ["O", "2a", 0, 0, 0]], "relaxed_in": "r²SCAN", "starting_structure": "a calculated one from the Alexandria database"}, "ground_state": {"method": "r²SCAN", "program": "dft", "energy_above_hull_meV_per_atom": 67, "magnetic_order": "none"}, "notes_on_the_results": {"notes": ["Without the coupling, neither edge is a threefold level that lies clear of the other bands, so no split-off energy is given.", "The remaining notes are on the crystal's structure and ground state.", "In r²SCAN, a gap as narrow as this crystal's is often half the real one, or less."]}, "run_times": {"this_property": ["r²SCAN+SOC single point with band energies (18 atoms, 36 k-points, with a search for the band edges over many further k-points): 26 s on 16 vCPUs (AMD EPYC)."]}}